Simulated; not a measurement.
{"formula": "CaY2Zr3N6", "space_group": "C2/m", "property": "electric field gradients and quadrupole couplings", "method": {"name": "r²SCAN", "program": "dft", "known_error": "In our tests on 74 crystals, 83 quadrupole couplings of various elements lay typically 10% from the measured ones, and within 25% four times in five, though small ones can be far off."}, "caution": "Some of these results are doubtful; see the notes after them.", "values": {"sites": null}, "structure": {"cell": {"a": 14.596, "b": 3.318, "c": 6.722, "beta": 104.3}, "sites": [["Ca", "2a", 0, 0, 0], ["Y", "4i", 0.3344, 0, 0.6694], ["Zr", "2c", 0, 0, 0.5], ["Zr", "4i", 0.3346, 0, 0.1666], ["N", "4i", 0.1626, 0, 0.5931], ["N", "4i", 0.173, 0, 0.0727], ["N", "4i", 0.4949, 0, 0.2681]], "relaxed_in": "r²SCAN", "starting_structure": "a calculated one from the Alexandria database"}, "ground_state": {"method": "r²SCAN", "program": "dft", "energy_above_hull_meV_per_atom": 0, "magnetic_order": "none"}, "notes_on_the_results": {"notes": ["The gradients are for atoms at rest. Vzz is the tensor's principal value of largest size, in 10²¹ V/m², and η its asymmetry. C_Q is the size of eQVzz/h, for ¹⁴N, which has spin 1 and Q = +20.44 mb (Stone, IAEA, INDC(NDS)-0833, 2021). A site's number counts its element's sites in the structure's order. None is given as a value, since a gradient at N didn't settle.", "The gradient at N1 didn't settle, since its Vzz of about −0.06 changes by 0.05 on a coarser mesh of k-points.", "The gradient at N2 didn't settle, since its Vzz of about −0.18 changes by 0.07 on a coarser mesh of k-points.", "At N3, Vzz = −0.094 at 48° to its shortest bond (to Zr) and η = 0.37, so ¹⁴N has C_Q = 0.046 MHz and its highest NQR line at 0.039 MHz. A coarser mesh of k-points changes it by 34%.", "By Löwdin's projections, N3's p orbital along the axis of Vzz holds 1.43 electrons, and the two across it 1.42 each on average. These counts move charge from anions to cations, so they compare only between sites with like neighbours, and to about 0.03 electron. In our tests an imbalance of under 0.2 electron followed the gradient poorly.", "Vzz at other sites: Ca −1.44, Y −3.31, Zr1 +2.99, Zr2 −2.15.", "At another element's site that isn't called unsure, a coarser mesh of k-points may change the gradient by up to a quarter, or by 0.04 × 10²¹ V/m² where it is small."]}, "run_times": {"this_property": ["r²SCAN single point with electric field gradients, 2 runs (12 atoms): 9 s (600 k-points) and 17 s (1,280 k-points) on 16 vCPUs (AMD EPYC).", "r²SCAN single point (12 atoms, 600 k-points): 14 s on 16 vCPUs (AMD EPYC).", "Together these used 11 vCPU-minutes."]}}